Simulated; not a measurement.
{"formula": "NaScO2", "space_group": "R-3m", "property": "relaxed structure and formation energy", "method": {"name": "r²SCAN", "program": "dft", "known_error": "On oxides and halides in our tests, it missed measured formation enthalpies by 0.07 eV per atom and volumes by 1% on average. Its competing phases and elements may have used any of our builds. Put on one zero, their energies agreed within 0.13 meV per atom in nine of ten, but about one magnetic run in fifty ended in another state."}, "notes": ["A learned potential took the relaxation's first steps, and DFT finished it. No distortion of lower symmetry was looked for, except any that an order of spins or orbitals brings, so the crystal may be unstable against one.", "The hull is built from a list of measured and predicted phases of these elements, in the same method. Most of those were relaxed by a learned potential and then loosely by DFT, which in a few left the potential's cell as it was.", "In our tests the cohesive energies of 22 transition metals missed by 0.4 eV per atom on average, and a compound carries its elements' errors in proportion.", "The formation energy is relative to bcc Na, hcp Sc (ferromagnetic in r²SCAN, unlike the real metal; the moments lower that metal by about 40 meV per Sc atom) and O₂ molecules.", "The gap in r²SCAN is typically 20 to 30% too narrow, by our tests."], "values": {"formation_energy_eV_per_atom": -3.114, "energy_above_hull_meV_per_atom": 0, "cohesive_energy_eV_per_atom": 5.81, "band_gap_eV": 4.59, "gap_is_direct": false, "least_direct_gap_eV": 5.25, "density_g_per_cm3": 3.56, "volume_Å3_per_atom": 11.64, "magnetic_order": "none", "dimensions_of_bonding": 3, "is_polar": false, "nearest_neighbours_Å": {"Sc–O": 2.13, "Na–O": 2.42}, "neighbours": {"Na": "6 O at 2.42 Å [NaO₆ octahedron, angles 81 to 99°]", "Sc": "6 O at 2.13 Å [ScO₆ octahedron, angles 84 to 96°]", "O": "3 Sc at 2.13 Å and 3 Na at 2.42 Å"}, "shortest_distances_of_other_pairs_Å": {"Na–Na": 3.16, "Sc–Sc": 3.16, "Na–Sc": 3.26}, "lowest_mixture_of_other_formulas": [{"formula": "Sc2O3", "space_group": "Ia-3", "share_of_atoms": 0.625, "formation_energy_eV_per_atom": -3.857, "structure_is_from": "the Materials Project"}, {"formula": "Na2O", "space_group": "Fm-3m", "share_of_atoms": 0.375, "formation_energy_eV_per_atom": -1.356, "structure_is_from": "the Materials Project"}], "energy_above_that_mixture_meV_per_atom": -195}, "measured": ["Measured at an unlisted temperature: a = 3.166 Å and c = 16.270 Å (Hoppe et al., Zeitschrift für anorganische und allgemeine Chemie 339, 130, 1965; COD 1537430). The relaxed volume is 1.1% smaller. In the measured cell, the relaxed fractional coordinates put every atom within 0.05 Å of its measured place.", "Measured: volume 11.77 Å³/atom (diffraction)."], "structure": {"cell": {"a": 3.156, "c": 16.187}, "sites": [["Na", "3a", 0, 0, 0], ["Sc", "3b", 0, 0, 0.5], ["O", "6c", 0, 0, 0.2349]], "relaxed_in": "r²SCAN", "before_relaxation": {"source": "a measured one from the Crystallography Open Database", "space_group": "R-3m", "cell": {"a": 3.166, "c": 16.27}, "sites": [["Na", "3a", 0, 0, 0], ["Sc", "3b", 0, 0, 0.5], ["O", "6c", 0, 0, 0.238]]}}, "notes_on_the_results": {"notes": ["Through its 6 O, Na shares edges with 6 Na and 6 Sc, and corners with 6 Sc. Through its 6 O, Sc shares edges with 6 Na and 6 Sc, and corners with 6 Na.", "Learned potentials relaxed some other structures of this formula and put them higher, and DFT didn't calculate them, so one may still be lower. The nearest are in space groups P6_3/mmc and C2/c, and are estimated to lie about 20 and 30 meV per atom higher.", "The relaxed crystal is itself among the listed phases, one from the Materials Project, and the Materials Project or the COD lists a sample in its space group.", "No moments survive from a start with parallel spins.", "The band gap is indirect, from Γ to the zone-boundary point k = (0, 0.5, 1). The least direct gap lies at a point near k = (0, 0.38, 1.23). Here k is in the reciprocal axes of the conventional cell."]}, "run_times": {"relaxation_and_ground_state": ["r²SCAN single point, 2 runs (4 atoms): 4 s (196 k-points, spin-polarised) and 5 s (864 k-points) on 4 vCPUs (AMD EPYC).", "r²SCAN relaxation (4 atoms, 196 k-points, 6 steps): 5 s on 4 vCPUs (AMD EPYC).", "r²SCAN single point with band energies, 3 runs (4 atoms, 196 k-points): from 4 s (bands at 43 k-points) to 5 s (bands at 150 k-points) on 4 vCPUs (AMD EPYC), summing to 13 s.", "Together these used 1.8 vCPU-minutes."]}}